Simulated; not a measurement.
{"formula": "Sr4Ta3VO12", "space_group": "Im-3m", "property": "magnetocrystalline anisotropy and orbital moments", "method": {"name": "r²SCAN with spin–orbit coupling, by second variation with a local stand-in for r²SCAN's exchange–correlation kernel in the spins' response", "program": "dft", "known_error": "On 20 ferromagnetic metals in our tests, given their measured structures and orders, it had the measured easy direction for 15 and the anisotropy constant within a factor of two for 10, but another order can reverse its sign."}, "notes": ["The finest k-mesh has 1,536 points, with 145 empty bands and a smearing of 0.1 eV.", "By its cubic symmetry the crystal has no anisotropy of second order.", "The remaining notes are on the crystal's structure and ground state.", "r²SCAN+U can choose the wrong magnetic order, or give one to a crystal that really has none."], "caution": "The crystal's structure or ground state is in some doubt; see the notes after the results.", "values": {"anisotropy_constant_MJ_per_m3": null}, "structure": {"cell": {"a": 8.031}, "sites": [["Sr", "8c", 0.25, 0.25, 0.25], ["Ta", "6b", 0, 0.5, 0.5], ["V", "2a", 0, 0, 0], ["O", "12d", 0.25, 0, 0.5], ["O", "12e", 0.2564, 0, 0]], "relaxed_in": "r²SCAN+U (U = 1 eV on V)", "starting_structure": "a calculated one from the Alexandria database"}, "ground_state": {"method": "r²SCAN+U", "program": "dft", "energy_above_hull_meV_per_atom": 35, "magnetic_order": "ferromagnetic"}, "notes_on_the_results": {"notes": ["The cell in which it was calculated lacks the crystal's cubic symmetry, so the constant below is only that cell's error, and isn't given as a value.", "None of the figures below is given as a value, since it is an oxide or a halide that comes out as a metal, which is often false and then spoils the anisotropy.", "Spin–orbit coupling is added to the collinear state by second variation. In r²SCAN the spin moments within atomic spheres are Ta −0.05, V 1.82 μB. This calculation leaves out the U, so its moments and gap differ from the ground state's. The net spin moment gives μ₀M = 0.09 T.", "The easy axis comes out as a. Spins at right angles to it, along b, cost 0.035 meV per magnetic atom more, so K = 0.022 MJ/m³, to within about 0.044 from the k-points and their smearing. The order has less symmetry than the crystal, and these directions are for one of its domains.", "Orbital moments within atomic spheres, in second variation, with the spins along a and then along b, and positive where parallel to the atom's spin: Ta −0.034 and −0.034; V −0.024 and −0.024 μB.", "The remaining notes are on the crystal's structure and ground state.", "The crystal comes out as a metal with its U, which suits insulators: a U favours moments, and an order of charges or orbitals that would open a gap can be missed."]}, "run_times": {"this_property": ["r²SCAN single point with force-theorem magnetic anisotropy, 2 runs (20 atoms, 192 k-points, spin-polarised): 65 s and 2.3 min (1,536-point k-mesh for the non-self-consistent bands) on 16 vCPUs (AMD EPYC).", "pymatgen, Ewald sums of magnetic dipoles: 1 s on 4 vCPUs (AMD EPYC).", "Together these used 54 vCPU-minutes."]}}